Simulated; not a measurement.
{"formula": "Ag12GaSn3", "space_group": "P4/mmm", "property": "electric field gradients and quadrupole couplings", "method": {"name": "r²SCAN", "program": "dft", "known_error": "In our tests on 74 crystals, 83 quadrupole couplings of various elements lay typically 10% from the measured ones, and within 25% four times in five, though small ones can be far off."}, "notes": ["Spin–orbit coupling is left out, which can move the gradients at and beside Sn. In our tests it moved some heavy elements' by next to nothing, and Bi's in Bi₂Se₃ by over half.", "The remaining notes are on the crystal's structure and ground state.", "r²SCAN puts grey tin, the reference for Sn, about 0.1 eV per atom too far below white tin, the metal (against the real difference in Mehl et al., arXiv:2010.07168). So a metal's formation energy can be about 0.1 eV too high for each Sn atom, as our fit to measured intermetallics also finds, with a wide scatter. That changes its energy above the hull only where elemental Sn is a competing phase."], "caution": "Some of these results are doubtful; see the notes after them.", "values": {"sites": null}, "structure": {"cell": {"a": 4.201, "c": 16.658}, "sites": [["Ag", "1a", 0, 0, 0], ["Ag", "1b", 0, 0, 0.5], ["Ag", "2g", 0, 0, 0.2444], ["Ag", "4i", 0, 0.5, 0.1169], ["Ag", "4i", 0, 0.5, 0.3722], ["Ga", "1c", 0.5, 0.5, 0], ["Sn", "1d", 0.5, 0.5, 0.5], ["Sn", "2h", 0.5, 0.5, 0.2449]], "relaxed_in": "r²SCAN", "starting_structure": "a calculated one from the Alexandria database"}, "ground_state": {"method": "r²SCAN", "program": "dft", "energy_above_hull_meV_per_atom": 45, "magnetic_order": "none"}, "notes_on_the_results": {"notes": ["The gradients are for atoms at rest. Vzz is the tensor's principal value of largest size, in 10²¹ V/m², and η its asymmetry. C_Q is the size of eQVzz/h, for ⁶⁹Ga, which has spin 3/2 and Q = +171 mb (Stone, IAEA, INDC(NDS)-0833, 2021). A site's number counts its element's sites in the structure's order. None is given as a value, since a gradient at Ga didn't settle.", "The gradient at Ga didn't settle, since its Vzz of about +0.10 changes by 0.20 on a coarser mesh of k-points.", "Vzz at other sites: Ag1 −3.20, Ag2 −2.14, Ag3 −1.86, Ag4 −2.84, Ag5 −2.13, Sn1 +0.27, Sn2 +0.65.", "At another element's site that isn't called unsure, a coarser mesh of k-points may change the gradient by up to a quarter, or by 0.04 × 10²¹ V/m² where it is small."]}, "run_times": {"this_property": ["r²SCAN single point with electric field gradients (16 atoms, 676 k-points): 44 s on 16 vCPUs (Intel Xeon).", "r²SCAN single point with electric field gradients (16 atoms, 288 k-points): 69 s on 4 vCPUs (Intel Xeon).", "Together these used 16 vCPU-minutes."]}}